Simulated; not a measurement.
{"molecule": "Hf(SiCl3)(NMe2)3", "what": "How tris(dimethylamido)(trichlorosilyl)hafnium ionises, takes up an electron and breaks into ions, in the gas", "formula": "C6H18Cl3HfN3Si", "ligands": {"SiCl3": "trichlorosilyl", "NMe2": "dimethylamido"}, "about": "Each species is calculated as one molecule in vacuum, in its lowest form found. Molecules are chosen to fill series, and some have never been made.", "series": ["The ions of Hf(NMe2)3X, in the gas", "Ions by the loss of X from Hf(NMe2)3X, in the gas", "Ions by the loss of NMe2 from Hf(NMe2)3X, in the gas"], "method": {"program": "PySCF 2.15.1, with density fitting. Our own code converges most of its orbitals, by direct minimisation, moves the atoms, and does some of its sums in a faster order.", "structures": "Relaxed in ωB97X-D3(BJ) and def2-TZVP (def2-SVP on C and H past 12 atoms), with core potentials beyond Kr, and with diffuse s and p functions for an anion. Differences of its forces gave the harmonic vibrations. Hirshfeld's charges and spins rest on spherical, spin-restricted Hartree–Fock atoms in their ground configurations, with fractional fillings.", "search": "A neutral's shapes, conformers and spins were searched with the learned potential OrbMol-v2, and then with DFT. Each ion was relaxed in its likely spins, first in def2-SVP, from the neutral's structure, from forms that the potential proposed and, with up to 8 atoms, from stretched and bent ones. NMe2⁺ also started with a hydrogen moved on to the radical's N, O or S. An ion is given in the lowest form that any start reached, even if its bonds changed. Other isomers weren't searched for, and may lie lower.", "energies": "Differences of single points on those structures, with all electrons and scalar relativity (X2C), in x2c-TZVPPall with diffuse s, p and d functions (on H, x2c-TZVPall with a diffuse s). Each electronic state is the lowest found in ωB97X-D3(BJ), and the other methods start from it. Open shells are unrestricted, and so is a singlet where that was found to lower it. The main method is ωB97M-V, whose VV10 term is added after convergence, and B2GP-PLYP is a double hybrid. Each species has the spin that is lowest in ωB97M-V, unless all three other functionals put another lower. PBE0, and r²SCAN more so, tend to spread a hole or an extra electron too widely, which makes such ions too stable. An anion counts only if it holds its electron, in ωB97M-V and at its own structure, since the energy of one that doesn't depends on the basis.", "shared_terms": "Every method's value includes the same spin–orbit shift, from two-component X2C with Boettger's screening, in a split-valence basis, with 30% exact and 70% non-collinear Slater exchange, whose spin part is scaled where a transition metal's spin would otherwise change. In tests that scaling itself lowered a state by up to 0.14 eV (2% of an ionisation energy), and which states had it isn't recorded. The shift can also miss much of a degenerate level's lowering, which matters most in small radicals of heavy metals. Adiabatic values and thresholds are for 0 K, with the same unscaled zero-point energies. Vertical ones have none. An affinity is positive where the anion lies below the neutral.", "neutrals_whose_search_was_refined_in_PBE0-D3(BJ)_in_dft": ["Hf(SiCl3)(NMe2)3", "Hf(NMe2)3", "SiCl3", "NMe2"]}, "checks_against_measurements": ["On 24 measured vertical ionisation energies of transition metals' compounds (d⁰ and d¹⁰ halides and oxides, metallocenes and two carbonyls), ωB97M-V is off by a mean of 0.22 eV (2.3%), which passes the limit of 5% that was set beforehand, as do its trends. It had no case like this one, so this counts as unchecked.", "On 23 measured adiabatic ionisation energies of transition metals' compounds (small oxides, carbonyls, Cp compounds and three monofluorides), ωB97M-V is off by a mean of 0.22 eV (2.9%), which passes the limit of 5% that was set beforehand, as do its trends. It had no case like this one, so this counts as unchecked.", "On 36 measured adiabatic electron affinities of transition metals' compounds (mostly oxides and carbonyls, with only two halides), ωB97M-V is off by a mean of 0.20 eV (9.8%), which passes the limit of 12% that was set beforehand, as do its trends. It had no case like this one, so this counts as unchecked.", "On 14 measured vertical detachment energies (two thirds of them of metal halides' closed-shell anions), ωB97M-V is off by a mean of 0.13 eV (2.7%), but that is too few to judge. It gave no value for 1 more. Its mean signed error is -2.0%, and its largest is 0.22 eV. Its differences between related molecules are 17% off, and 5 of the 5 that are clearly not zero have the right sign. The other methods' mean errors are PBE0-D3(BJ) 11.1% on 14, r²SCAN-D4 15.0% on 14, B2GP-PLYP-D3(BJ) 5.4% on 14, CCSD(T) 1.2% on 14.", "On 16 measured thresholds of dissociative ionisation (of halomethanes, three hydrides and three carbonyls), ωB97M-V is off by a mean of 0.25 eV (2.1%), which passes the limit of 3% that was set beforehand, as do its trends. It had no case like this one, so this counts as unchecked.", "Vertical affinities and the other thresholds have no check of their own."], "check_of_the_search": "120 of these molecules, of up to 25 atoms, were drawn at random and calculated again from other starts, with twice the search. Of 63 main-group ones, 59 kept their ionisation energies and adiabatic affinity within 0.05 eV (about 0.5% of an ionisation energy), and in 1 a value changed by over 0.2 eV or only one search found the ion. Of 57 with a transition metal, 54 kept their ionisation energies and adiabatic affinity within 0.05 eV (about 0.5% of an ionisation energy), and in none a value changed by over 0.2 eV or only one search found the ion.", "check_in_a_second_code": "Psi4 1.11 repeated ωB97M-V's single points for 56 small molecules drawn at random, from its own first guess and with no search for the electronic state. Of 99 adiabatic ionisation energies and affinities, 88 agree within 0.02 eV (about 0.2% of an ionisation energy, or 1% of an affinity), and 9 differ by over 0.1 eV. In 8 of those Psi4's total energies are the higher, as they would be if it stopped in a higher state. The median difference is 0.3 meV. ", "doubts": ["Some of these results are doubtful; see the notes after them."], "ionisation": {"vertical_ionisation_energy": {"eV": {"ωB97M-V": 8.46, "PBE0-D3(BJ)": 7.97, "r²SCAN-D4": 7.6, "B2GP-PLYP-D3(BJ)": 8.44}, "agreement": "They agree on its sign, and span 0.86 eV (10% of ωB97M-V's).", "of_which_eV": {"spin–orbit": 0.0}}, "adiabatic_ionisation_energy": {"the_ion_is": "rearranged", "eV": {"ωB97M-V": 7.41, "PBE0-D3(BJ)": 7.27, "r²SCAN-D4": 7.14, "B2GP-PLYP-D3(BJ)": 7.37}, "agreement": "They agree on its sign, and span 0.27 eV (4% of ωB97M-V's).", "of_which_eV": {"zero-point": -0.04, "spin–orbit": 0.01}}, "the_ion's_relaxation_from_the_neutral's_structure_in_ωB97M-V_eV": -1.02, "the_orbital_that_is_emptied_in_ωB97M-V": {"percent_on": {"N 2p": 67, "H 1s": 17, "Hf 5d": 10}, "rms_radius_Å": 1.6, "without_that_electron_it_is_a": "doublet"}, "notes": ["Hf(SiCl3)(NMe2)3⁺ has 1 new Hf–Cl contact at a bonding distance (2.61 Å).", "A spectrum is unlikely to show the adiabatic value, since that form is so unlike the neutral, and a barrier may lie between them.", "In the search's def2-SVP, the lowest form with the neutral's bonds is a doublet 0.4 eV higher, which may not be a minimum."]}, "attachment": {"adiabatic_electron_affinity": {"eV": {"ωB97M-V": 0.46, "PBE0-D3(BJ)": 0.51, "r²SCAN-D4": 0.54, "B2GP-PLYP-D3(BJ)": 0.35}, "agreement": "They agree on its sign, and span 0.19 eV (41% of ωB97M-V's).", "of_which_eV": {"zero-point": 0.12, "spin–orbit": -0.01}}, "anion's_vertical_detachment_energy": {"eV": {"ωB97M-V": 1.2, "PBE0-D3(BJ)": 1.26, "r²SCAN-D4": 1.27, "B2GP-PLYP-D3(BJ)": 1.1}, "agreement": "They agree on its sign, and span 0.17 eV (14% of ωB97M-V's).", "of_which_eV": {"spin–orbit": 0.01}}, "the_extra_electron's_orbital_in_the_relaxed_anion_in_ωB97M-V": {"percent_on": {"Hf 5d": 60, "Si 3p": 14, "Cl 3p": 7, "beyond the free atoms' filled and partly filled shells": 10}, "rms_radius_Å": 2.0, "without_that_electron_it_is_a": "singlet"}, "notes": ["At the neutral's structure, Hf(SiCl3)(NMe2)3⁻ isn't bound in these calculations, so no vertical affinity is given.", "With its dipole of 5.9 D in ωB97M-V, the neutral may hold an electron very weakly at its own structure, farther out than these bases reach."]}, "breaking": {"a_threshold_is": "The least energy that an electron has to bring, for two parts at rest in their lowest forms. An ion can appear later than that, since no barrier or rate of breaking is calculated, and attachment happens only at the molecule's resonances, which aren't calculated either. A negative threshold means that the step gives out energy. To break a bond into neutrals or an ion pair, an electron usually has to excite the molecule first, which can take several eV more than the energy given. Only the breaks that are listed were calculated, and another, such as one within a ligand or the loss of H2 or HX, may need less.", "breaks": [{"parts": [{"species": "Hf(NMe2)3", "name": "tris(dimethylamido)hafnium", "spins": {"Hf(NMe2)3": "doublet", "Hf(NMe2)3⁺": "singlet", "Hf(NMe2)3⁻": "singlet"}, "in_ωB97M-V_eV": {"adiabatic ionisation energy": 5.23, "adiabatic electron affinity": 0.11}}, {"species": "SiCl3", "name": "silicon trichloride", "spins": {"SiCl3": "doublet", "SiCl3⁺": "singlet", "SiCl3⁻": "singlet"}, "in_ωB97M-V_eV": {"adiabatic ionisation energy": 7.75, "adiabatic electron affinity": 3.03}}], "thresholds": [{"bond dissociation energy at 0 K": "Hf(SiCl3)(NMe2)3 → Hf(NMe2)3 + SiCl3", "eV": {"ωB97M-V": 3.66, "PBE0-D3(BJ)": 3.49, "r²SCAN-D4": 3.34, "B2GP-PLYP-D3(BJ)": 3.69}, "agreement": "They agree on its sign, and span 0.35 eV (10% of ωB97M-V's).", "of_which_eV": {"zero-point": -0.06, "spin–orbit": 0.03}}, {"dissociative ionisation": "e⁻ + Hf(SiCl3)(NMe2)3 → Hf(NMe2)3⁺ + SiCl3 + 2 e⁻", "eV": {"ωB97M-V": 8.89, "PBE0-D3(BJ)": 8.73, "r²SCAN-D4": 8.58, "B2GP-PLYP-D3(BJ)": 8.86}, "agreement": "They agree on its sign, and span 0.31 eV (3% of ωB97M-V's).", "of_which_eV": {"zero-point": 0.01, "spin–orbit": 0.0}, "dissociation_energy_of_Hf(SiCl3)(NMe2)3⁺_into_these_in_ωB97M-V_eV": 1.49}, {"dissociative ionisation": "e⁻ + Hf(SiCl3)(NMe2)3 → Hf(NMe2)3 + SiCl3⁺ + 2 e⁻", "eV": {"ωB97M-V": 11.42, "PBE0-D3(BJ)": 11.45, "r²SCAN-D4": 11.31, "B2GP-PLYP-D3(BJ)": 11.53}, "agreement": "They agree on its sign, and span 0.22 eV (2% of ωB97M-V's).", "of_which_eV": {"zero-point": -0.04, "spin–orbit": 0.02}, "dissociation_energy_of_Hf(SiCl3)(NMe2)3⁺_into_these_in_ωB97M-V_eV": 4.01}, {"dissociative attachment": "e⁻ + Hf(SiCl3)(NMe2)3 → Hf(NMe2)3⁻ + SiCl3", "eV": {"ωB97M-V": 3.55, "PBE0-D3(BJ)": 3.39, "r²SCAN-D4": 3.25, "B2GP-PLYP-D3(BJ)": 3.49}, "agreement": "They agree on its sign, and span 0.30 eV (8% of ωB97M-V's).", "of_which_eV": {"zero-point": -0.16, "spin–orbit": 0.05}, "dissociation_energy_of_Hf(SiCl3)(NMe2)3⁻_into_these_in_ωB97M-V_eV": 4.01}, {"dissociative attachment": "e⁻ + Hf(SiCl3)(NMe2)3 → Hf(NMe2)3 + SiCl3⁻", "eV": {"ωB97M-V": 0.64, "PBE0-D3(BJ)": 0.7, "r²SCAN-D4": 0.65, "B2GP-PLYP-D3(BJ)": 0.85}, "agreement": "They agree on its sign, and span 0.21 eV (33% of ωB97M-V's).", "of_which_eV": {"zero-point": -0.09, "spin–orbit": 0.03}, "dissociation_energy_of_Hf(SiCl3)(NMe2)3⁻_into_these_in_ωB97M-V_eV": 1.1}, {"ion pair": "e⁻ + Hf(SiCl3)(NMe2)3 → Hf(NMe2)3⁺ + SiCl3⁻ + e⁻", "eV": {"ωB97M-V": 5.87, "PBE0-D3(BJ)": 5.94, "r²SCAN-D4": 5.89, "B2GP-PLYP-D3(BJ)": 6.02}, "agreement": "They agree on its sign, and span 0.15 eV (3% of ωB97M-V's).", "of_which_eV": {"zero-point": -0.02, "spin–orbit": 0.0}}]}, {"parts": [{"species": "Hf(SiCl3)(NMe2)2", "name": "bis(dimethylamido)(trichlorosilyl)hafnium", "spins": {"Hf(SiCl3)(NMe2)2": "doublet", "Hf(SiCl3)(NMe2)2⁺": "singlet", "Hf(SiCl3)(NMe2)2⁻": "triplet"}, "in_ωB97M-V_eV": {"adiabatic ionisation energy, to Hf(SiCl3)(NMe2)2⁺ (rearranged)": 4.98, "adiabatic electron affinity": 1.04}, "notes": ["Hf(SiCl3)(NMe2)2⁺ has 1 new Hf–Cl contact at a bonding distance (2.39 Å)."]}, {"species": "NMe2", "name": "dimethylaminyl radical", "spins": {"NMe2": "doublet", "NMe2⁺": "singlet", "NMe2⁻": "singlet"}, "in_ωB97M-V_eV": {"adiabatic ionisation energy, to NMe2⁺ (rearranged)": 5.76, "adiabatic electron affinity": 0.47}, "notes": ["NMe2⁺ has 1 stretched or broken C–H bond (1.97 Å) and 1 new N–H contact at a bonding distance (1.02 Å).", "In the search's def2-SVP, the lowest form with the neutral's bonds is a triplet 3.2 eV higher, which may not be a minimum."]}], "thresholds": [{"bond dissociation energy at 0 K": "Hf(SiCl3)(NMe2)3 → Hf(SiCl3)(NMe2)2 + NMe2", "eV": {"ωB97M-V": 4.54, "PBE0-D3(BJ)": 4.34, "r²SCAN-D4": 4.25, "B2GP-PLYP-D3(BJ)": 4.64}, "agreement": "They agree on its sign, and span 0.39 eV (9% of ωB97M-V's).", "of_which_eV": {"zero-point": -0.15, "spin–orbit": 0.04}}, {"dissociative ionisation": "e⁻ + Hf(SiCl3)(NMe2)3 → Hf(SiCl3)(NMe2)2⁺ (rearranged) + NMe2 + 2 e⁻", "eV": {"ωB97M-V": 9.52, "PBE0-D3(BJ)": 9.39, "r²SCAN-D4": 9.29, "B2GP-PLYP-D3(BJ)": 9.46}, "agreement": "They agree on its sign, and span 0.23 eV (2% of ωB97M-V's).", "of_which_eV": {"zero-point": -0.11, "spin–orbit": 0.03}, "dissociation_energy_of_Hf(SiCl3)(NMe2)3⁺_into_these_in_ωB97M-V_eV": 2.11}, {"dissociative ionisation": "e⁻ + Hf(SiCl3)(NMe2)3 → Hf(SiCl3)(NMe2)2 + NMe2⁺ (rearranged) + 2 e⁻", "eV": {"ωB97M-V": 10.29, "PBE0-D3(BJ)": 10.23, "r²SCAN-D4": 10.24, "B2GP-PLYP-D3(BJ)": 10.37}, "agreement": "They agree on its sign, and span 0.14 eV (1% of ωB97M-V's).", "of_which_eV": {"zero-point": 0.0, "spin–orbit": 0.04}, "dissociation_energy_of_Hf(SiCl3)(NMe2)3⁺_into_these_in_ωB97M-V_eV": 2.89}, {"dissociative attachment": "e⁻ + Hf(SiCl3)(NMe2)3 → Hf(SiCl3)(NMe2)2⁻ + NMe2", "eV": {"ωB97M-V": 3.49, "PBE0-D3(BJ)": 3.22, "r²SCAN-D4": 3.11, "B2GP-PLYP-D3(BJ)": 3.65}, "agreement": "They agree on its sign, and span 0.54 eV (15% of ωB97M-V's).", "of_which_eV": {"zero-point": -0.2, "spin–orbit": 0.04}, "dissociation_energy_of_Hf(SiCl3)(NMe2)3⁻_into_these_in_ωB97M-V_eV": 3.95}, {"dissociative attachment": "e⁻ + Hf(SiCl3)(NMe2)3 → Hf(SiCl3)(NMe2)2 + NMe2⁻", "eV": {"ωB97M-V": 4.07, "PBE0-D3(BJ)": 3.94, "r²SCAN-D4": 3.85, "B2GP-PLYP-D3(BJ)": 4.17}, "agreement": "They agree on its sign, and span 0.32 eV (8% of ωB97M-V's).", "of_which_eV": {"zero-point": -0.23, "spin–orbit": 0.04}, "dissociation_energy_of_Hf(SiCl3)(NMe2)3⁻_into_these_in_ωB97M-V_eV": 4.53}, {"ion pair": "e⁻ + Hf(SiCl3)(NMe2)3 → Hf(SiCl3)(NMe2)2⁺ (rearranged) + NMe2⁻ + e⁻", "eV": {"ωB97M-V": 9.05, "PBE0-D3(BJ)": 8.99, "r²SCAN-D4": 8.89, "B2GP-PLYP-D3(BJ)": 9.0}, "agreement": "They agree on its sign, and span 0.16 eV (2% of ωB97M-V's).", "of_which_eV": {"zero-point": -0.19, "spin–orbit": 0.03}}]}], "notes": ["In ωB97M-V the lowest dissociative ionisation here is e⁻ + Hf(SiCl3)(NMe2)3 → Hf(NMe2)3⁺ + SiCl3 + 2 e⁻, at 8.89 eV. It's the lowest in the other methods too.", "In ωB97M-V the lowest dissociative attachment here is e⁻ + Hf(SiCl3)(NMe2)3 → Hf(NMe2)3 + SiCl3⁻, at 0.64 eV. It's the lowest in the other methods too."]}, "structures": [{"species": "Hf(SiCl3)(NMe2)3", "spin": "singlet", "in_ωB97X-D3(BJ)": {"parts": [{"part": "Hf", "count": 1, "Hirshfeld_charge_e": 0.59}, {"part": "SiCl3", "count": 1, "distances_Å": {"Hf–Si": 2.714}, "Hirshfeld_charge_e": -0.3}, {"part": "NMe2", "count": 3, "distances_Å": {"Hf–N": 2.017}, "Hirshfeld_charge_e": -0.1}], "angles_degrees": {"N–Hf–N": [115], "N–Hf–Si": [104]}, "zero_point_energy_eV": 6.88, "atoms_Å": "Hf 0.000 0.000 0.000; Cl 3.418 2.134 0.095; Si 1.883 1.448 1.314; Cl 2.842 0.404 2.831; Cl 1.138 3.153 2.235; C 1.174 -2.454 0.852; N 0.930 -1.745 -0.397; C 1.432 -2.439 -1.562; H 0.659 -3.432 0.886; H 0.812 -1.861 1.716; H 2.252 -2.619 1.027; H 2.527 -2.588 -1.505; H 0.966 -3.436 -1.673; H 1.215 -1.864 -2.475; C -2.121 -1.172 2.135; N -1.510 -0.139 1.330; C -2.097 1.179 1.531; H -2.023 -0.957 3.216; H -3.200 -1.275 1.913; H -1.646 -2.145 1.938; H -1.564 1.942 0.929; H -2.014 1.509 2.582; H -3.163 1.212 1.237; C 0.749 1.139 -2.504; N -0.413 1.119 -1.627; C -1.520 1.909 -2.117; H 0.533 0.701 -3.497; H 1.137 2.163 -2.649; H 1.583 0.557 -2.063; H -1.241 2.974 -2.228; H -1.869 1.550 -3.104; H -2.371 1.851 -1.421"}}, {"species": "Hf(SiCl3)(NMe2)3⁺", "spin": "doublet", "⟨S²⟩_in_ωB97M-V": 0.76, "starts_relaxed": {"by the learned potential": 32, "by DFT": 3}, "in_ωB97X-D3(BJ)": {"parts": [{"part": "Hf", "count": 1, "Hirshfeld_charge_e": 0.59, "Hirshfeld_spin": 0.0}, {"part": "SiCl3", "count": 1, "distances_Å": {"Hf–Si": 2.67}, "Hirshfeld_charge_e": 0.01, "Hirshfeld_spin": 0.02}, {"part": "NMe2", "count": 1, "distances_Å": {"Hf–N": 1.983}, "Hirshfeld_charge_e": 0.02, "Hirshfeld_spin": 0.05}, {"part": "NMe2", "count": 1, "distances_Å": {"Hf–N": 1.979}, "Hirshfeld_charge_e": 0.01, "Hirshfeld_spin": 0.0}, {"part": "NMe2", "count": 1, "distances_Å": {"Hf–N": 2.277}, "Hirshfeld_charge_e": 0.37, "Hirshfeld_spin": 0.93}], "angles_degrees": {"N–Hf–N": [99, 101, 115], "N–Hf–Si": [105, 106, 132]}, "zero_point_energy_eV": 6.84, "atoms_Å": "Hf 0.000 0.000 0.000; Cl 1.942 1.663 -0.532; Si 2.192 0.500 1.440; Cl 4.007 -0.378 1.218; Cl 2.375 1.980 2.816; C -0.784 -3.068 -0.312; N 0.087 -1.919 -0.492; C 1.352 -2.232 -1.153; H -1.041 -3.524 -1.283; H -1.720 -2.768 0.182; H -0.298 -3.839 0.311; H 1.938 -2.970 -0.579; H 1.194 -2.621 -2.174; H 1.989 -1.327 -1.235; C -2.602 -0.192 1.852; N -1.505 0.490 1.188; C -1.406 1.912 1.512; H -2.507 -0.118 2.949; H -3.575 0.244 1.563; H -2.611 -1.258 1.583; H -0.543 2.378 0.991; H -1.243 2.076 2.591; H -2.308 2.468 1.202; C -0.005 0.615 -3.213; N -0.729 0.838 -1.987; C -1.924 1.631 -2.128; H 0.959 0.126 -3.024; H -0.612 -0.024 -3.880; H 0.166 1.571 -3.740; H -1.627 2.694 -2.229; H -2.481 1.359 -3.040; H -2.564 1.528 -1.242"}}, {"species": "Hf(SiCl3)(NMe2)3⁻", "spin": "doublet", "⟨S²⟩_in_ωB97M-V": 0.75, "starts_relaxed": {"by the learned potential": 32, "by DFT": 3}, "in_ωB97X-D3(BJ)": {"parts": [{"part": "Hf", "count": 1, "Hirshfeld_charge_e": 0.51, "Hirshfeld_spin": 0.53}, {"part": "SiCl3", "count": 1, "distances_Å": {"Hf–Si": 2.637}, "Hirshfeld_charge_e": -0.68, "Hirshfeld_spin": 0.34}, {"part": "NMe2", "count": 1, "distances_Å": {"Hf–N": 2.082}, "Hirshfeld_charge_e": -0.32, "Hirshfeld_spin": 0.07}, {"part": "NMe2", "count": 1, "distances_Å": {"Hf–N": 2.078}, "Hirshfeld_charge_e": -0.28, "Hirshfeld_spin": 0.02}, {"part": "NMe2", "count": 1, "distances_Å": {"Hf–N": 2.054}, "Hirshfeld_charge_e": -0.23, "Hirshfeld_spin": 0.03}], "angles_degrees": {"N–Hf–N": [106, 107, 111], "N–Hf–Si": [104, 112, 116]}, "zero_point_energy_eV": 6.765, "atoms_Å": "Hf 0.000 0.000 0.000; Cl -1.505 -3.625 0.969; Si -0.095 -2.131 1.550; Cl -0.462 -2.255 3.679; Cl 1.767 -3.162 1.502; C 0.549 1.608 2.758; N 0.385 1.560 1.324; C 0.608 2.856 0.721; H 0.376 0.615 3.197; H -0.162 2.318 3.235; H 1.572 1.938 3.051; H 0.495 2.802 -0.377; H 1.629 3.251 0.922; H -0.110 3.624 1.087; C 1.517 0.275 -2.816; N 1.539 0.055 -1.396; C 2.868 -0.170 -0.875; H 1.918 -0.591 -3.387; H 0.485 0.450 -3.165; H 2.121 1.161 -3.116; H 3.548 0.689 -1.069; H 2.835 -0.319 0.220; H 3.343 -1.078 -1.302; C -2.859 1.348 -0.686; N -1.818 0.375 -0.880; C -2.116 -0.608 -1.901; H -3.820 0.878 -0.386; H -3.062 1.937 -1.607; H -2.570 2.054 0.109; H -2.232 -0.156 -2.909; H -3.037 -1.184 -1.679; H -1.297 -1.354 -1.967"}}], "notes_on_the_results": {"doubts": ["The singlet of Hf(SiCl3)(NMe2)2⁻ lies too close to its triplet to be sure of its spin."]}, "run_times": ["ωB97X-D3(BJ) relaxations of a neutral species, with its vibrations, and its single points in four functionals and with spin–orbit coupling, and its ions at that structure, its Hartree–Fock orbitals and its dipole in small fields, in PySCF (32 atoms): 2,908 s on 32 vCPUs (AMD EPYC).", "search over the ions' shapes, conformers and spins, with the learned potential OrbMol-v2, 5 runs (4 to 32 atoms): 15 to 483 s each on 4 vCPUs (AMD EPYC).", "ωB97X-D3(BJ) relaxations of a cation, with its vibrations, and its single points in four functionals and with spin–orbit coupling, in PySCF (32 atoms): 4,487 s on 32 vCPUs (AMD EPYC).", "ωB97X-D3(BJ) relaxations of an anion, with its vibrations, and its single points in four functionals and with spin–orbit coupling, in PySCF (32 atoms): 5,726 s on 32 vCPUs (AMD EPYC).", "ωB97X-D3(BJ) relaxations of a neutral species, with its vibrations, and its single points in four functionals and with spin–orbit coupling, and its ions at that structure, its Hartree–Fock orbitals and its dipole in small fields, in PySCF, 2 runs (23 to 28 atoms): 3,734 to 3,975 s each on 16 vCPUs (AMD EPYC).", "ωB97X-D3(BJ) relaxations of a cation, with its vibrations, and its single points in four functionals and with spin–orbit coupling, in PySCF, 2 runs (23 to 28 atoms): 1,725 to 3,079 s each on 16 vCPUs (AMD EPYC).", "ωB97X-D3(BJ) relaxations of an anion, with its vibrations, and its single points in four functionals and with spin–orbit coupling, in PySCF, 2 runs (23 to 28 atoms): 2,866 to 5,707 s each on 16 vCPUs (AMD EPYC, Intel Xeon).", "ωB97X-D3(BJ) relaxations of a neutral species, with its vibrations, and its single points in four functionals and with spin–orbit coupling, and its ions at that structure, its Hartree–Fock orbitals and its dipole in small fields, in PySCF, 2 runs (4 to 9 atoms): 231 to 333 s each on 4 vCPUs (AMD EPYC).", "ωB97X-D3(BJ) relaxations of a cation, with its vibrations, and its single points in four functionals and with spin–orbit coupling, in PySCF, 2 runs (4 to 9 atoms): 164 to 185 s each on 4 vCPUs (AMD EPYC, Intel Xeon).", "ωB97X-D3(BJ) relaxations of an anion, with its vibrations, and its single points in four functionals and with spin–orbit coupling, in PySCF, 2 runs (4 to 9 atoms): 212 to 236 s each on 4 vCPUs (AMD EPYC).", "search over shapes, conformers and spins, with the learned potential OrbMol-v2 (23 atoms): 73 s on 4 vCPUs (AMD EPYC)."]}